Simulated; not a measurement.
{"series": "Scattering at the faces of Ir (fcc), with a thin quenched layer of TaN", "what_changes": "the face", "about": "These values are gathered from the members' own records, and the series may have further members that aren't given here. A pair of members is compared in the methods that have both. The methods disagree on it if two put it in opposite orders, each by more than any stated margin, and it's otherwise too close to tell if one is within that margin. Signs are counted likewise. A percentage is null where the mean size is within the margin. Agreement between methods doesn't show that they're right.", "quantities": [{"quantity": "drift_lost", "methods_and_checks": ["Plane-wave PAW DFT in the DFT code gave the probabilities with which the face reflects each Bloch state at the Fermi level of a half-infinite crystal into each other one. Boltzmann's equation then gave what that costs a current along the face, with the crystal's own band velocities and one mean free path for all states. Nothing is fitted. Structures were relaxed in r²SCAN (with rVV10 under a sheet), in cells about 1 nm wide, but for steps and ordered layers. A learned potential first relaxed any defects and roughness, and annealed or melted any cover that was laid at random, which may have ordered. All methods share those structures. Faces and their endings were chosen by their geometry, and not by their energies. drift_lost is 0 for a face that keeps every electron's velocity along it, and 1 for a diffuse one, and it passes 1 where electrons are turned back. One minus it is the specularity that gives a thick film the same resistivity under Fuchs' boundary condition on this crystal's own Fermi surface. That isn't the one that the free-electron formula would fit, nor the share that keeps its wavevector. The added resistivity times the thickness is for one such face on a film that is much thicker than the mean free path, and doesn't depend on that path. Both are means over the current's directions in the face, unless one is named. A point defect's cross-section is the rise in drift_lost over the flat bare face's, times the area for each defect. The atoms are frozen. Left out are roughness on scales beyond the cell, any conduction by surface states or by a covering layer itself, collisions while an electron lingers at the face, and a thin film's own quantised bands. This method missed its lab check. The main method differed from 14 measured rises in resistivity of thin single-crystal films, of 6 elemental metals, by a factor of 1.8 on average (all too low), with a guessed roughness or cover and the other face diffuse. In the one magnet it was over fourfold too low. It differed from 12 measured effects of covering or roughening a face by a factor of 2.0 on average, and on differences between one metal's covers did hardly better than predicting none. Nearly all of those measurements are from one laboratory. No compound has a firm check. Earlier calculations of scattering at faces missed too. For adsorbates in eight small cells, a cutoff of 570 eV, a thicker slab and a denser self-consistent mesh each moved drift_lost by at most 1.5%, four times the summed k-points by at most 3% (but one bare face's by 7%), and a deeper and finer relaxation by at most 6%. Cells 1.5 times as wide moved it by at most 3% for four rough faces and by +13% for an oxidised one, and raised four lone adsorbates' cross-sections by 0 to 23%. A smearing of 0.2 eV can itself change a face's reflections. Quantum wave packets, in tight-binding models fitted to DFT, were run on wide unrelaxed films 4 to 10 nm thick, with a lifetime of 15 fs. Their rise over the bulk's resistivity was the following multiple of this model's for the same finite film: 1.07 to 1.4 for rough Cu(111) and Cu(100), 1.4 to 1.6 for rough Rh(111), 1.6 to 2.4 for rough Mo(100), 0.8 to 0.9 for flat Cu(111), 1.2 to 1.3 for flat Rh(111), and 1.6 to 1.9 for flat Mo(100). On flat Cu(100) they gave a rise of 2 to 4%, where this model gives under 0.5%."], "members": [{"member": "Ir(111)", "note": "Sample 1 of the layer is at least partly crystalline: in its most ordered slice of 16 heavy atoms, the strongest Bragg peak off the normal is 0.87 of the way from that of random places to a lattice's. Its two samples' drift_lost differs by 0.11.", "r²SCAN": 0.749, "PBEsol": 0.763, "LAK": 0.744, "PBEsol+SOC": 0.76}, {"member": "Ir(100)", "r²SCAN": 0.752, "PBEsol": 0.75, "LAK": 0.746, "PBEsol+SOC": 0.762}], "agreement": {"margin": 0.02, "all methods": {"on_each_member's_sign": {"agree": 2, "disagree": 0}, "on_each_pair's_order": {"agree": 0, "disagree": 0, "too_close_to_tell": 1}}, "PBEsol against r²SCAN": {"on_each_member's_sign": {"agree": 2, "disagree": 0}, "on_each_pair's_order": {"agree": 0, "disagree": 0, "too_close_to_tell": 1}, "mean_difference": 0.006, "mean_absolute_difference_as_percent_of_the_mean_size": 1.1, "mean_absolute_difference_in_changes_between_members_as_percent_of_their_mean_size": null}, "LAK against r²SCAN": {"on_each_member's_sign": {"agree": 2, "disagree": 0}, "on_each_pair's_order": {"agree": 0, "disagree": 0, "too_close_to_tell": 1}, "mean_difference": -0.0055, "mean_absolute_difference_as_percent_of_the_mean_size": 0.7, "mean_absolute_difference_in_changes_between_members_as_percent_of_their_mean_size": null}, "PBEsol+SOC against r²SCAN": {"on_each_member's_sign": {"agree": 2, "disagree": 0}, "on_each_pair's_order": {"agree": 0, "disagree": 0, "too_close_to_tell": 1}, "mean_difference": 0.0105, "mean_absolute_difference_as_percent_of_the_mean_size": 1.4, "mean_absolute_difference_in_changes_between_members_as_percent_of_their_mean_size": null}}}, {"quantity": "one face's added resistivity times the film's thickness, in µΩ cm nm", "methods_and_checks": ["Plane-wave PAW DFT in the DFT code gave the probabilities with which the face reflects each Bloch state at the Fermi level of a half-infinite crystal into each other one. Boltzmann's equation then gave what that costs a current along the face, with the crystal's own band velocities and one mean free path for all states. Nothing is fitted. Structures were relaxed in r²SCAN (with rVV10 under a sheet), in cells about 1 nm wide, but for steps and ordered layers. A learned potential first relaxed any defects and roughness, and annealed or melted any cover that was laid at random, which may have ordered. All methods share those structures. Faces and their endings were chosen by their geometry, and not by their energies. drift_lost is 0 for a face that keeps every electron's velocity along it, and 1 for a diffuse one, and it passes 1 where electrons are turned back. One minus it is the specularity that gives a thick film the same resistivity under Fuchs' boundary condition on this crystal's own Fermi surface. That isn't the one that the free-electron formula would fit, nor the share that keeps its wavevector. The added resistivity times the thickness is for one such face on a film that is much thicker than the mean free path, and doesn't depend on that path. Both are means over the current's directions in the face, unless one is named. A point defect's cross-section is the rise in drift_lost over the flat bare face's, times the area for each defect. The atoms are frozen. Left out are roughness on scales beyond the cell, any conduction by surface states or by a covering layer itself, collisions while an electron lingers at the face, and a thin film's own quantised bands. This method missed its lab check. The main method differed from 14 measured rises in resistivity of thin single-crystal films, of 6 elemental metals, by a factor of 1.8 on average (all too low), with a guessed roughness or cover and the other face diffuse. In the one magnet it was over fourfold too low. It differed from 12 measured effects of covering or roughening a face by a factor of 2.0 on average, and on differences between one metal's covers did hardly better than predicting none. Nearly all of those measurements are from one laboratory. No compound has a firm check. Earlier calculations of scattering at faces missed too. For adsorbates in eight small cells, a cutoff of 570 eV, a thicker slab and a denser self-consistent mesh each moved drift_lost by at most 1.5%, four times the summed k-points by at most 3% (but one bare face's by 7%), and a deeper and finer relaxation by at most 6%. Cells 1.5 times as wide moved it by at most 3% for four rough faces and by +13% for an oxidised one, and raised four lone adsorbates' cross-sections by 0 to 23%. A smearing of 0.2 eV can itself change a face's reflections. Quantum wave packets, in tight-binding models fitted to DFT, were run on wide unrelaxed films 4 to 10 nm thick, with a lifetime of 15 fs. Their rise over the bulk's resistivity was the following multiple of this model's for the same finite film: 1.07 to 1.4 for rough Cu(111) and Cu(100), 1.4 to 1.6 for rough Rh(111), 1.6 to 2.4 for rough Mo(100), 0.8 to 0.9 for flat Cu(111), 1.2 to 1.3 for flat Rh(111), and 1.6 to 1.9 for flat Mo(100). On flat Cu(100) they gave a rise of 2 to 4%, where this model gives under 0.5%."], "members": [{"member": "Ir(111)", "note": "Sample 1 of the layer is at least partly crystalline: in its most ordered slice of 16 heavy atoms, the strongest Bragg peak off the normal is 0.87 of the way from that of random places to a lattice's. Its two samples' drift_lost differs by 0.11.", "r²SCAN": 4.39, "PBEsol": 4.48, "LAK": 4.41, "PBEsol+SOC": 4.74}, {"member": "Ir(100)", "r²SCAN": 5.57, "PBEsol": 5.5, "LAK": 5.6, "PBEsol+SOC": 5.85}], "agreement": {"margin": 0.3, "all methods": {"on_each_member's_sign": {"agree": 2, "disagree": 0}, "on_each_pair's_order": {"agree": 1, "disagree": 0}}, "PBEsol against r²SCAN": {"on_each_member's_sign": {"agree": 2, "disagree": 0}, "on_each_pair's_order": {"agree": 1, "disagree": 0}, "mean_difference": 0.01, "mean_absolute_difference_as_percent_of_the_mean_size": 1.6, "mean_absolute_difference_in_changes_between_members_as_percent_of_their_mean_size": 13.6}, "LAK against r²SCAN": {"on_each_member's_sign": {"agree": 2, "disagree": 0}, "on_each_pair's_order": {"agree": 1, "disagree": 0}, "mean_difference": 0.025, "mean_absolute_difference_as_percent_of_the_mean_size": 0.5, "mean_absolute_difference_in_changes_between_members_as_percent_of_their_mean_size": 0.8}, "PBEsol+SOC against r²SCAN": {"on_each_member's_sign": {"agree": 2, "disagree": 0}, "on_each_pair's_order": {"agree": 1, "disagree": 0}, "mean_difference": 0.315, "mean_absolute_difference_as_percent_of_the_mean_size": 6.3, "mean_absolute_difference_in_changes_between_members_as_percent_of_their_mean_size": 5.9}}}]}